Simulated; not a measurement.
{"formula": "MgAg2Zn", "space_group": "Fm-3m", "property": "vacancy", "of": {"defect": "Zn vacancy", "charge": 0}, "method": {"name": "r²SCAN supercell, relaxed in a fixed cell", "program": "dft", "known_error": "In 25 pure metals the vacancy's energy was 0.3 eV from the measured one on average and up to 1.1 eV off; no alloy or metallic compound was checked, and of magnetic compounds only two oxides, whose O vacancies were 0.3 and 0.9 eV too high."}, "values": {"formation_energy_with_its_atom_put_in_its_element_eV": null, "element_as": null, "change_of_net_moment_muB": null}, "structure": {"cell": {"a": 6.421}, "sites": [["Mg", "4a", 0, 0, 0], ["Ag", "8c", 0.25, 0.25, 0.25], ["Zn", "4b", 0.5, 0.5, 0.5]], "relaxed_in": "r²SCAN", "starting_structure": "a measured one from the Crystallography Open Database"}, "ground_state": {"method": "r²SCAN", "program": "dft", "energy_above_hull_meV_per_atom": 4, "magnetic_order": "none"}, "notes_on_the_results": {"notes": ["Its energy isn't settled. Of the 37 atoms over 5.3 Å away, it moves 1 by more than the 0.5 Å that is allowed. The largest such move is Mg's 0.67 Å, so the supercell may be too small for it, or the crystal unstable. In a supercell of 64 atoms that repeats every 11.1 Å, the calculation gave 0.22 eV for the vacancy, against hcp Zn (space group P6_3/mmc). A lone vacancy's energy in this crystal may be very different, so nothing here counts as a value. A learned potential (PET-OMat) gave DFT its first guess."]}, "run_times": {"this_property": ["The learned potential PET-OMat, relaxations of a supercell with a vacancy (63 atoms, 1 defect position): 36 s on 16 vCPUs (AMD EPYC).", "r²SCAN relaxation in a fixed cell, 3 runs (3×3×3 k-mesh): from 17 s (63 atoms, 4 steps) to 1.7 min (64 atoms, 6 steps) on 16 vCPUs, summing to 2.5 min.", "r²SCAN single point, 6 runs (63 atoms): from 14 s (3×3×3 k-mesh) to 2.6 min (6×6×6 k-mesh) on 16 vCPUs, summing to 5.8 min.", "r²SCAN single point, 2 runs (4 atoms): 5 s (432 k-points) and 10 s (3,456 k-points) on 4 vCPUs (AMD EPYC).", "Together these used 2.4 vCPU-hours.", "Its runs, timed or not, include those on the perfect crystal, but not any shared ones behind its element's energy."]}}